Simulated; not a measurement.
{"material": "GaN with In on 16.7% of the cation sites, as a (0001) film at -1% biaxial strain", "series": ["GaN with 8 X on cation sites, in a cell of 48 formula units, as a film at -1% strain: the element X changes", "GaN with n In on cation sites, in a cell of 48 formula units, as a film at -1% strain: the number n changes", "GaN with 8 In on cation sites, in a cell of 48 formula units, as a film: the strain changes"], "method": "Plane-wave PAW DFT in our DFT code, with static nuclei, in a neutral periodic cell of 48 formula units, Ga40In8N48. Structures were searched with the learned potential PET-MAD, which also proposed the steps, and relaxed on r²SCAN+rVV10's forces at the k-point (¼, ¼, ¼). Values in r²SCAN, PBEsol and LDA are each relaxed again in that functional, on its own lattice, and HSE06's are single points on the r²SCAN+rVV10 structures. Energies, gaps and charges are taken on four k-points that include Γ, after a search for lower electronic states, which also tries spin in the main method, and in the others if the gap is narrow. A gap is between the last filled and the first empty level there, a defect's included. The smooth cutoff is centred at 570 eV, or 510 eV in HSE06. The film is a bulk cell with no surfaces, whose plane is held at this strain from the same composition's stress-free wurtzite phase (positive is tensile). Its height is free. The cations are in one fixed quasi-random arrangement. Coordinations are Hoppe's effective ones, with their weighted bond lengths. The dopants' and vacancies' sites aren't searched again in the reversed state, so it can differ in energy. Uniform reversal is a climbing elastic band on which the columns of atoms along c are held in step. The atoms are otherwise free. A barrier is its top over the starting state. That top wasn't tested for a second unstable direction, so a lower way may lie beside it. The polarisation is half the charge that a reversal moves along c, by Berry phases. Those phases, and the images' and the reversed state's energies, are at (¼, ¼, ¼). The steepest slope is the field along c at which the band's own path would run downhill throughout. Nothing is relaxed in a field, so it only estimates the intrinsic coercive field. Real films switch by nuclei and moving walls, at lower fields. The free path holds no atoms, and its barrier depends on the cell's size. It was searched with PET-MAD, on which its way between the saddles rests. The other methods have only the saddle that is highest in the main one.", "known_errors": ["The checks against measurements give mean differences, for r²SCAN+rVV10 unless another method is named. Our marks were set beforehand. A value's is in brackets, and changes between compositions or stresses have to be within 50% of their size, with 80% going the right way.", "The polarisation, against the remanent one of AlScN, AlBN, AlYN, AlGdN, GaScN and ZnMgO films: 7% off on 15 values (mark 10%); the changes are 37% off; 6 of 6 go the right way. This met our marks.", "The steepest slope of a uniform reversal's energy against its polarisation, in stress-free cells, against alloy films' coercive fields: 4.0 times as large on 9 values (mark 50%). This missed our marks. In clamped AlScN it's 6 times. Films switch by nuclei and moving walls.", "That slope's relative changes, against those of coercive fields: the changes are 39% off; 12 of 14 go the right way. This met our marks.", "Barriers have no measured values. Other dopants weren't checked, nor the effects of vacancies.", "VASP's r²SCAN+rVV10 differs by 1% on 6 barriers (of 228 meV per formula unit on average).", "In undoped crystals, on 24 barriers (of 409 meV per formula unit on average), the differences from the RPA are 3% for r²SCAN+rVV10, 4% for r²SCAN, 8% for PBEsol, 4% for LDA and 2% for HSE06.", "The free path is searched twice, the second time harder, and the lower sound one is kept. ", "Our DFT code warns that the Berry phases' mesh is coarse, but 2×2×4 k-points changed 7 polarisations by 0.2% at most.", "Another quasi-random arrangement of the dopants changed 12 uniform barriers by 4% on average, and 19 meV per formula unit at most."], "starting_state": {"r²SCAN+rVV10": {"a_A": 3.204, "c_A": 5.289, "c_over_a": 1.651, "mean_u": 0.3745, "least_and_most_buckling_of_a_column_A": [0.51, 0.73], "volume_per_cation_site_A3": 23.51, "by_element": {"Ga": {"coordination": 4.0, "bond_A": 1.943, "bader_charge_e": 1.67}, "In": {"coordination": 4.0, "bond_A": 2.111, "bader_charge_e": 1.57}, "N": {"coordination": 3.9, "bond_A": 1.96, "bader_charge_e": -1.65}}, "mean_stress_in_the_plane_GPa": -4.3}, "gap_eV": {"r²SCAN+rVV10": 1.8, "HSE06": 2.66}}, "uniform_reversal": {"by the layered hexagonal structure": {"motion": "Each buckled layer flattens, and buckles the other way.", "barrier_meV_per_formula_unit": {"r²SCAN+rVV10": 601.8, "r²SCAN": 585.9, "PBEsol": 572.4, "LDA": 603.9, "HSE06": 596.6}, "polarisation_uC_per_cm2": {"r²SCAN+rVV10": 133.0, "r²SCAN": 132.2, "PBEsol": 132.7, "LDA": 135.5}, "steepest_slope_as_a_field_there_and_back_MV_per_cm": {"r²SCAN+rVV10": [47.7, 47.7], "r²SCAN": [46.0, 46.1], "PBEsol": [45.6, 45.7], "LDA": [48.8, 49.0]}, "reversed_state's_energy_meV_per_formula_unit": {"r²SCAN+rVV10": 0.2, "r²SCAN": 0.2, "PBEsol": 0.1, "LDA": 0.2}, "r²SCAN+rVV10": {"anions'_mean_travel_against_the_cations_A": 1.328, "effective_charge_of_an_anion_over_that_travel_e": -2.94, "images": {"charge_switched_uC_per_cm2": [0.0, 4.0, 19.7, 41.7, 68.7, 99.8, 133.3, 166.9, 198.3, 225.3, 247.1, 262.0, 265.9], "energy_meV_per_formula_unit": [0.0, 10.1, 80.6, 228.4, 406.5, 549.6, 603.2, 548.4, 402.1, 222.3, 78.0, 10.9, 0.2], "largest_force_left_eV_per_A": 0.06}}, "top": {"r²SCAN+rVV10": {"a_A": 3.204, "c_A": 5.326, "c_over_a": 1.662, "mean_u": 0.5005, "least_and_most_buckling_of_a_column_A": [-0.01, 0.0], "volume_per_cation_site_A3": 23.68, "by_element": {"Ga": {"coordination": 3.1, "bond_A": 1.837, "bader_charge_e": 1.67}, "In": {"coordination": 3.5, "bond_A": 2.057, "bader_charge_e": 1.64}, "N": {"coordination": 3.0, "bond_A": 1.854, "bader_charge_e": -1.67}}, "mean_stress_in_the_plane_GPa": -20.8}, "gap_eV": {"r²SCAN+rVV10": 2.06, "HSE06": 2.89}}}}, "lowest_free_path_found": {"search": "PET-MAD relaxed 10 paths, towards 1 reversed state. The one that was kept, by its r²SCAN+rVV10 top, began as the route by the layered hexagonal structure, taken by single columns. It has 19 high summits in PET-MAD, of which r²SCAN+rVV10 refined 1.", "barrier_meV_per_formula_unit": {"r²SCAN+rVV10": 123.6, "r²SCAN": 116.7, "PBEsol": 115.3, "LDA": 123.8, "HSE06": 114.6}, "r²SCAN+rVV10": {"barrier_eV_per_cell": 5.93, "barrier_over_the_lowest_uniform_one": 0.21, "columns_at_the_top": {"under a fifth of the way": 13, "on their way": 1, "over four fifths of the way": 10}}, "top": {"r²SCAN+rVV10": {"a_A": 3.204, "c_A": 5.395, "c_over_a": 1.684, "mean_u": 0.4832, "least_and_most_buckling_of_a_column_A": [-0.76, 0.75], "volume_per_cation_site_A3": 23.98, "by_element": {"Ga": {"coordination": 3.9, "bond_A": 1.935, "bader_charge_e": 1.67}, "In": {"coordination": 3.9, "bond_A": 2.105, "bader_charge_e": 1.58}, "N": {"coordination": 3.8, "bond_A": 1.952, "bader_charge_e": -1.65}}, "mean_stress_in_the_plane_GPa": -6.0}, "gap_eV": {"r²SCAN+rVV10": 1.84, "HSE06": 2.7}}}, "changes": {"from": "GaN with In on 16.7% of the cation sites, as a (0001) film at 0% biaxial strain", "the barrier to uniform reversal by the layered hexagonal structure, in meV per formula unit": {"r²SCAN+rVV10": 49.5, "r²SCAN": 43.8, "PBEsol": 45.3, "LDA": 49.4, "HSE06": 45.2, "methods_agree_on_the_sign": "yes"}, "the barrier on the lowest free path found, in meV per formula unit": {"r²SCAN+rVV10": 3.9, "r²SCAN": 3.6, "PBEsol": 3.5, "LDA": 4.0, "HSE06": 3.1, "methods_agree_on_the_sign": "yes"}, "the polarisation that reverses by the layered hexagonal structure, in μC/cm²": {"r²SCAN+rVV10": 4.2, "r²SCAN": 4.1, "PBEsol": 4.1, "LDA": 4.2, "methods_agree_on_the_sign": "yes"}}, "r²SCAN+rVV10_structure_at_the_top_by_the_layered_hexagonal_structure": {"cell_A": [[9.612, 0.0, 0.0], [0.0, 11.099, 0.0], [0.0, 0.0, 10.653]], "fractional_positions": {"Ga": "0.0008 0.0034 0.9772; 0.1655 0.2498 0.9617; 0.0017 0.1641 0.2213; 0.1649 0.4107 0.2253; 0.9956 0.9993 0.4612; 0.1589 0.2463 0.4748; 0.9944 0.1680 0.7190; 0.1583 0.4114 0.7083; 0.0047 0.4999 0.9692; 0.1639 0.7533 0.9654; 0.0037 0.6722 0.2121; 0.1674 0.9216 0.2003; 0.9952 0.5007 0.4659; 0.1608 0.7496 0.4649; 0.9965 0.6669 0.7248; 0.1600 0.9233 0.7307; 0.3306 0.0059 0.9649; 0.4968 0.2524 0.9574; 0.3295 0.1694 0.2329; 0.4963 0.4037 0.2177; 0.5054 0.2465 0.4857; 0.3280 0.1630 0.7078; 0.3296 0.4978 0.9628; 0.4988 0.7503 0.9603; 0.4967 0.9278 0.2121; 0.5079 0.7513 0.4695; 0.5019 0.9202 0.7313; 0.8354 0.2543 0.9753; 0.6654 0.1624 0.2338; 0.6721 0.9975 0.4743; 0.8340 0.2486 0.4656; 0.6732 0.1629 0.7120; 0.8369 0.4174 0.7233; 0.6660 0.5005 0.9681; 0.8372 0.7461 0.9712; 0.8364 0.9176 0.2255; 0.6721 0.5000 0.4650; 0.8379 0.7488 0.4673; 0.6768 0.6713 0.7246; 0.8366 0.9152 0.7162", "In": "0.3334 0.9943 0.4736; 0.5055 0.4163 0.7196; 0.3306 0.6623 0.2091; 0.3334 0.4962 0.4674; 0.3296 0.6729 0.7177; 0.6692 0.0023 0.9707; 0.8343 0.4154 0.2126; 0.6680 0.6708 0.2103", "N": "0.0007 0.0022 0.2095; 0.1638 0.2465 0.2056; 0.9980 0.1615 0.4856; 0.1480 0.4072 0.4549; 0.9954 0.0032 0.7294; 0.1641 0.2477 0.7314; 0.9959 0.1688 0.9552; 0.1681 0.4150 0.9794; 0.0144 0.5101 0.2108; 0.1570 0.7588 0.1786; 0.0039 0.6625 0.4876; 0.1502 0.9095 0.4518; 0.0003 0.4996 0.7249; 0.1512 0.7615 0.7523; 0.9983 0.6640 0.9499; 0.1685 0.9232 0.9798; 0.3313 0.0037 0.2369; 0.4990 0.2425 0.2329; 0.3310 0.1794 0.4744; 0.5200 0.4108 0.4931; 0.3284 0.9964 0.7021; 0.5013 0.2318 0.7105; 0.3333 0.1692 0.9668; 0.4949 0.4182 0.9443; 0.3351 0.4836 0.2466; 0.4956 0.7696 0.1847; 0.3349 0.6831 0.4616; 0.5177 0.9100 0.5051; 0.3176 0.4943 0.6847; 0.5154 0.7528 0.7456; 0.3313 0.6623 0.9660; 0.4850 0.9164 0.9387; 0.6674 0.9983 0.2080; 0.8353 0.2359 0.2476; 0.6678 0.1610 0.4644; 0.8328 0.4167 0.4547; 0.6748 0.0000 0.7373; 0.8311 0.2548 0.6937; 0.6663 0.1847 0.9819; 0.8379 0.4182 0.9815; 0.6466 0.4918 0.1791; 0.8485 0.7541 0.2537; 0.6675 0.6633 0.4557; 0.8331 0.9163 0.4545; 0.6845 0.5097 0.7544; 0.8358 0.7529 0.6853; 0.6698 0.6702 0.9795; 0.8476 0.9070 0.9876"}}, "run_times": ["one route's r²SCAN+rVV10 relaxations and elastic bands in our DFT code, with starts and steps from PET-MAD (96 atoms): 1,224 s on 4 vCPUs (AMD EPYC).", "a search for paths with PET-MAD, and its r²SCAN+rVV10 saddles in our DFT code (96 atoms): 2,553 s on 8 vCPUs (AMD EPYC).", "a search for paths with PET-MAD, and its r²SCAN+rVV10 saddles in our DFT code (96 atoms): 3,071 s on 16 vCPUs (AMD EPYC).", "r²SCAN+rVV10 single points in our DFT code, with a search for lower electronic states and Bader charges (96 atoms): 147 s on 16 vCPUs (AMD EPYC).", "the phases, bands and saddle relaxed again in r²SCAN, in our DFT code, with steps from PET-MAD (96 atoms): 829 s on 8 vCPUs (AMD EPYC 9755).", "r²SCAN single points in our DFT code, with a search for lower electronic states (96 atoms): 87 s on 8 vCPUs (AMD EPYC 9755).", "the phases, bands and saddle relaxed again in PBEsol, in our DFT code, with steps from PET-MAD (96 atoms): 495 s on 8 vCPUs (AMD EPYC 9755).", "PBEsol single points in our DFT code, with a search for lower electronic states (96 atoms): 92 s on 8 vCPUs (AMD EPYC 9755).", "the phases, bands and saddle relaxed again in LDA, in our DFT code, with steps from PET-MAD (96 atoms): 532 s on 8 vCPUs (AMD EPYC 9755).", "LDA single points in our DFT code, with a search for lower electronic states (96 atoms): 99 s on 8 vCPUs (AMD EPYC 9755).", "HSE06 single points in our DFT code, with a search for lower electronic states (96 atoms): 30 s on one H100.", "r²SCAN+rVV10 single points in our DFT code, with a search for lower electronic states and Berry phases (96 atoms): 136 s on 8 vCPUs (AMD EPYC).", "r²SCAN single points in our DFT code, with a search for lower electronic states and Berry phases (96 atoms): 212 s on 8 vCPUs (AMD EPYC 9755).", "PBEsol single points in our DFT code, with a search for lower electronic states and Berry phases (96 atoms): 156 s on 8 vCPUs (AMD EPYC 9755).", "LDA single points in our DFT code, with a search for lower electronic states and Berry phases (96 atoms): 145 s on 8 vCPUs (AMD EPYC 9755)."]}